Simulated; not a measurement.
{"formula": "ZnMnO3", "space_group": "C2/m", "property": "magnetic ground state among collinear orders", "method": {"name": "r²SCAN+U (U = 1.7 eV on Mn)", "program": "dft", "known_error": "On oxides and halides with a U in our tests, it told rightly whether a magnet has a net moment or is an antiferromagnet in 158 of 184, missed measured ordered moments by 0.3 μB on average, and gave an order to 10 of 11 that really have none. Its competing phases and elements may have used any of our builds. Put on one zero, their energies agreed within 0.13 meV per atom in nine of ten, but about one magnetic run in fifty ended in another state."}, "notes": ["The moments are spins alone, and a site's is that within a sphere whose radius is about 0.4 of its atom's shortest bond.", "A label such as O2 counts that element's sites, in the structure's order.", "In our tests on oxides, the gap in r²SCAN with a U missed measured ones by 0.5 eV on average, and was about as often too wide as too narrow."], "caution": "Some of these results are doubtful; see the notes after them.", "structure": {"cell": {"a": 4.831, "b": 8.931, "c": 4.918, "beta": 105.41}, "sites": [["Zn", "4g", 0, 0.1464, 0], ["Mn", "4h", 0, 0.3407, 0.5], ["O", "4i", 0.29, 0, 0.2765], ["O", "8j", 0.2439, 0.196, 0.7292]], "relaxed_in": "r²SCAN+U (U = 1.7 eV on Mn)", "starting_structure": "a calculated one from the Alexandria database"}, "values": {"magnetic_order": "antiferromagnetic", "kind_of_order_is_decided_in_this_method": true, "net_moment_μB_per_formula_unit": 0.0, "site_moments_μB": {"Mn": [2.64, -2.64], "O2": [0.04, -0.04]}, "list_of_orders": [{"order": "the ground state's order (spins opposed in all of the Mn–Mn pairs at 2.85 Å, none at 2.91 Å and all at 4.92 Å)", "energy_meV_per_magnetic_atom": -5.9}, {"order": "spins opposed in all of the Mn–Mn pairs at 2.85 Å, none at 2.91 Å and none at 4.92 Å", "energy_meV_per_magnetic_atom": -4.7}, {"order": "spins opposed in none of the Mn–Mn pairs at 2.85 Å, none at 2.91 Å and all at 4.92 Å", "energy_meV_per_magnetic_atom": -3.7}, {"order": "spins opposed in all of the Mn–Mn pairs at 2.85 Å, all at 2.91 Å and none at 4.92 Å", "energy_meV_per_magnetic_atom": -0.4}, {"order": "parallel spins", "energy_meV_per_magnetic_atom": 0}]}, "ground_state": {"method": "r²SCAN+U", "program": "dft", "energy_above_hull_meV_per_atom": 97}, "notes_on_the_results": {"notes": ["By their coarse meshes of k-points, the list's energies can be several meV off.", "Another structure of this formula, one from the Materials Project in space group R-3, lies 90 meV per atom below the crystal.", "Spins are opposed in all of the Mn–Mn pairs at 2.85 Å and in none at 2.91 Å.", "This is the lowest state found from 13 collinear starts. The list's distances and energies, per Mn, are from rougher runs with fewer k-points, on the structure relaxed from parallel spins. With the two compared states relaxed and with the full k-points, this state lies 6.0 meV per Mn below parallel spins. The list leaves out further states, from +0.1 up."]}}